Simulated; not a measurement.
{"material": "Pm-3m NdZn(110) on Immm V₃B₄(001)", "family": "joints between two conductors", "design": {"substrate": "V3B4", "film": "NdZn", "fit": 1}, "method": "One abrupt interface between two stoichiometric slabs in vacuum, at 0 K, with the film strained to the substrate. Indices are on the axes of each space group's standard setting. Each crystal was relaxed beforehand in r²SCAN+rVV10 in VASP. The learned potential PET-MAD ranked its faces and endings, and with D3 chose the arrangement, and but for magnetic metals and some other magnets set the film's thinning and inner displacements and each slab's far face, which DFT holds as they are. r²SCAN+rVV10 in our DFT code (PAW, 480 eV, dipole correction) relaxed up to 6 Å on each side of the interface, and the same atoms of each slab alone, for up to three pairs of endings. The values are those of the pair with the highest work of separation less the cost of its two cuts, which is the potential's less what the bare slabs gain in DFT.", "check_against_measurements": {"summary": "The works were compared with published values for 30 pairs. The 6 pairs of solid elements, whose values rest on estimated surface energies, were 0.27 J/m² off (root mean square), but the 24 of a metal on a carbide, nitride or boride, mostly measured as liquid drops and then raised by 28% (the median by which the solid metals' calculated surface energies exceed their liquids' measured surface tensions), were 1.3 J/m² too high on average, and their differences hardly beat predicting none (1.15 against 1.26 J/m²). The work functions of 41 faces, nearly all of elements, were 0.31 eV off, and 0.11 eV too low on average. Works between other compounds, and the distance, are unchecked. About a fifth of the library was added after this comparison: most of its magnets, ordered alloys and semimetals, every crystal of over 24 atoms, and those with Pr, Nd or a noble gas.", "properties": {"work of separation": {"bar": "missed, with an error in a change of 1.18 J/m², against a bar of 0.45 and 1.44 for predicting no change", "least_change_taken_as_resolved": "1.45 J/m²"}, "contact potential": {"bar": "missed, with an error in a change of 0.41 eV, against a bar of 0.30 and 0.82 for predicting no change", "least_change_taken_as_resolved": "0.45 eV"}}}, "warnings": ["The 4f electrons of Nd are held in the core, as for a trivalent atom, by pslibrary's PAW files with an added f projector that was set by agreement with VASP.", "Nothing tests how far the two crystals would react in time, or whether this interface could be grown. Other faces, endings or oxygen contents can give very different values."], "caution": "Some of these results are doubtful; see the notes after them.", "substrate": {"formula": "V3B4", "space_group": "Immm", "lattice_lengths_A": [2.967, 3.022, 13.148], "face": "(001)", "cells_in_the_ending": 1, "outer_planes_before_relaxing": "V, B at 0.7 Å, B at 1.6 Å, V at 2.5 Å", "on_the_relaxed_bare_face": "each element's outermost atom lies at a depth of 0.0 Å for V and 0.6 Å for B", "bare_work_function_eV": 4.06}, "film": {"formula": "NdZn", "space_group": "Pm-3m", "lattice_lengths_A": [3.652, 3.652, 3.652], "face": "(110)", "cells_in_the_ending": 1, "outer_planes_before_relaxing": "NdZn, NdZn at 2.6 Å", "on_the_relaxed_bare_face": "each element's outermost atom lies at a depth of 0.0 Å for Nd and 0.3 Å for Zn", "note": "The lattice lengths are the unstrained crystal's, and the bare levels the strained film's.", "bare_work_function_eV": 3.32}, "fit": "3 cells of NdZn(110) on 6 of V₃B₄(001), with [1-11] along [010], in 53.8 Å² and 114 atoms; the film is strained by −0.5% and −4.5% in the plane and +2.8% along its normal", "values": {"work_of_separation_J_per_m2": 3.7, "shortest_distance_across_A": 2.29, "contact_potential_eV": -0.74}, "standard_errors": {}, "definitions": {"work_of_separation_J_per_m2": "The energy to part the interface into two relaxed slabs, with the film still strained.", "shortest_distance_across_A": "The shortest distance between an atom of the substrate and one of the film.", "contact_potential_eV": "The film's work function less the substrate's, on the bare faces that join."}, "search": ["the learned potential PET-MAD, with D3's dispersion, relaxed 32 placings, and has a work of separation of 3.73 J/m² for this one", "V₃B₄ ends, before relaxing and in one cell of its face, in V, B at 0.7 Å, B at 1.6 Å, V at 2.5 Å", "NdZn ends, before relaxing and in one cell of its face, in NdZn, NdZn at 2.6 Å", "the potential has no spin, and was given La in place of Nd"], "other_endings": [], "bonding": "shortest distance across 2.29 Å (Zn–B, the film's atom first); contacts within 1.17 times their covalent radii and 0.7 Å of both atoms' shortest: Zn–B 5.6 per nm² at 2.29–2.31 Å, Zn–V 22.3 per nm² at 2.58–2.78 Å, Nd–B 5.6 per nm² at 2.90–2.93 Å, Nd–V 22.3 per nm² at 3.01–3.27 Å", "structure": {"cell_A": [[0.0, 6.044, 0.0], [-8.901, 0.0, 0.0], [0.0, 0.0, 38.4]], "symbols": "V B B V B B V V B B V B B V V B B V B B V V B B V B B V V B B V B B V V B B V B B V V B B V B B V V B B V B B V V B B V B B V V B B V B B V V B B V B B V V B B V B B V Nd Zn Nd Zn Nd Zn Nd Zn Nd Zn Nd Zn Nd Zn Nd Zn Nd Zn Nd Zn Nd Zn Nd Zn Nd Zn Nd Zn Nd Zn", "substrate_atoms": 84, "positions_from_the_learned_potential_A": [[-5.93, 1.51, 6.82], [-4.45, 6.04, 7.33], [-5.93, 6.04, 8.3], [-4.45, 1.51, 9.2], [-5.93, 6.04, 10.03], [-4.45, 0.0, 10.96], [-2.97, 1.51, 11.63], [-4.45, 3.02, 13.27], [-2.97, 1.51, 13.93], [-4.45, 1.51, 14.87], [-5.94, 0.0, 15.72], [-4.44, 1.51, 16.6], [-2.96, 1.5, 17.55], [-4.45, 0.0, 18.16], [-5.93, 4.53, 6.82], [-4.45, 3.02, 7.33], [-5.93, 3.02, 8.3], [-4.45, 4.53, 9.2], [-5.93, 3.02, 10.03], [-4.45, 3.02, 10.96], [-2.97, 4.53, 11.63], [-4.45, 6.04, 13.27], [-2.97, 4.53, 13.93], [-4.45, 4.53, 14.87], [-5.93, 3.02, 15.72], [-4.46, 4.54, 16.6], [-2.96, 4.55, 17.49], [-4.42, 3.04, 18.16], [-2.97, 1.51, 6.82], [-1.48, 6.04, 7.33], [-2.97, 6.04, 8.3], [-1.48, 1.51, 9.2], [-2.97, 6.04, 10.03], [-1.48, 0.0, 10.96], [-0.0, 1.51, 11.63], [-1.48, 3.02, 13.27], [-8.9, 1.51, 13.93], [-1.48, 1.51, 14.86], [-2.97, 0.0, 15.71], [-1.48, 1.51, 16.59], [-0.0, 1.52, 17.54], [-1.46, 0.01, 18.12], [-2.97, 4.53, 6.82], [-1.48, 3.02, 7.33], [-2.97, 3.02, 8.3], [-1.48, 4.53, 9.2], [-2.97, 3.02, 10.03], [-1.48, 3.02, 10.96], [-0.0, 4.53, 11.63], [-1.48, 6.04, 13.27], [-8.9, 4.53, 13.93], [-1.48, 4.53, 14.86], [-2.97, 3.02, 15.71], [-1.48, 4.53, 16.58], [-0.0, 4.52, 17.48], [-1.51, 3.02, 18.12], [-8.9, 1.51, 6.82], [-7.42, 6.04, 7.33], [-8.9, 6.04, 8.3], [-7.42, 1.51, 9.2], [-0.0, 6.04, 10.03], [-7.42, 0.0, 10.96], [-5.93, 1.51, 11.63], [-7.42, 3.02, 13.27], [-5.93, 1.51, 13.94], [-7.42, 1.51, 14.87], [-8.9, 0.0, 15.71], [-7.42, 1.51, 16.6], [-5.93, 1.51, 17.5], [-7.43, 6.03, 18.16], [-8.9, 4.53, 6.82], [-7.42, 3.02, 7.33], [-8.9, 3.02, 8.3], [-7.42, 4.53, 9.2], [-0.0, 3.02, 10.03], [-7.42, 3.02, 10.96], [-5.93, 4.53, 11.63], [-7.42, 6.04, 13.27], [-5.93, 4.53, 13.93], [-7.41, 4.53, 14.87], [-0.0, 3.02, 15.72], [-7.41, 4.53, 16.6], [-5.93, 4.53, 17.57], [-7.42, 3.02, 18.15], [-8.77, 0.45, 31.58], [-8.76, 3.47, 31.02], [-7.28, 2.46, 28.46], [-1.34, 1.46, 29.03], [-8.77, 0.45, 25.87], [-8.77, 3.47, 25.87], [-7.07, 2.48, 23.0], [-1.34, 1.51, 23.39], [-8.85, 1.28, 20.52], [-0.12, 4.34, 19.81], [-2.83, 2.46, 31.58], [-2.83, 5.49, 31.02], [-1.35, 4.48, 28.46], [-4.31, 3.47, 29.03], [-2.84, 2.46, 25.87], [-2.84, 5.49, 25.87], [-1.26, 4.52, 22.79], [-4.1, 3.25, 23.27], [-3.02, 1.78, 20.56], [-2.83, 4.78, 19.89], [-5.8, 4.48, 31.58], [-5.8, 1.46, 31.02], [-4.32, 0.45, 28.46], [-7.27, 5.49, 29.03], [-5.81, 4.48, 25.87], [-5.81, 1.46, 25.87], [-4.29, 0.18, 23.09], [-7.36, 5.55, 23.35], [-5.97, 4.57, 20.62], [-5.92, 1.53, 19.8]], "relaxed_positions_A": [[-5.93, 1.51, 6.82], [-4.45, 6.04, 7.33], [-5.93, 6.04, 8.3], [-4.45, 1.51, 9.2], [-5.93, 6.04, 10.03], [-4.45, 0.0, 10.96], [-2.97, 1.51, 11.63], [-4.45, 3.02, 13.27], [-2.97, 1.51, 13.94], [-4.45, 1.51, 14.88], [-5.93, -0.01, 15.73], [-4.44, 1.51, 16.62], [-2.96, 1.51, 17.57], [-4.45, 0.01, 18.18], [-5.93, 4.53, 6.82], [-4.45, 3.02, 7.33], [-5.93, 3.02, 8.3], [-4.45, 4.53, 9.2], [-5.93, 3.02, 10.03], [-4.45, 3.02, 10.96], [-2.97, 4.53, 11.63], [-4.45, 6.04, 13.27], [-2.97, 4.53, 13.94], [-4.45, 4.53, 14.88], [-5.93, 3.04, 15.73], [-4.46, 4.54, 16.62], [-2.97, 4.54, 17.51], [-4.44, 3.03, 18.17], [-2.97, 1.51, 6.82], [-1.48, 6.04, 7.33], [-2.97, 6.04, 8.3], [-1.48, 1.51, 9.2], [-2.97, 6.04, 10.03], [-1.48, 0.0, 10.96], [0.0, 1.51, 11.63], [-1.48, 3.02, 13.27], [-8.9, 1.51, 13.94], [-1.48, 1.51, 14.88], [-2.97, 0.01, 15.73], [-1.48, 1.51, 16.62], [-0.0, 1.51, 17.57], [-1.47, -0.01, 18.15], [-2.97, 4.53, 6.82], [-1.48, 3.02, 7.33], [-2.97, 3.02, 8.3], [-1.48, 4.53, 9.2], [-2.97, 3.02, 10.03], [-1.48, 3.02, 10.96], [0.0, 4.53, 11.63], [-1.48, 6.04, 13.27], [-8.9, 4.53, 13.94], [-1.48, 4.53, 14.87], [-2.97, 3.02, 15.73], [-1.48, 4.53, 16.6], [0.0, 4.53, 17.5], [-1.49, 3.03, 18.15], [-8.9, 1.51, 6.82], [-7.42, 6.04, 7.33], [-8.9, 6.04, 8.3], [-7.42, 1.51, 9.2], [-0.0, 6.04, 10.03], [-7.42, 0.0, 10.96], [-5.93, 1.51, 11.63], [-7.42, 3.02, 13.27], [-5.93, 1.51, 13.95], [-7.42, 1.51, 14.88], [-8.9, 0.01, 15.73], [-7.43, 1.51, 16.62], [-5.93, 1.51, 17.51], [-7.43, 6.04, 18.17], [-8.9, 4.53, 6.82], [-7.42, 3.02, 7.33], [-8.9, 3.02, 8.3], [-7.42, 4.53, 9.2], [-0.0, 3.02, 10.03], [-7.42, 3.02, 10.96], [-5.93, 4.53, 11.63], [-7.42, 6.04, 13.27], [-5.93, 4.53, 13.94], [-7.41, 4.53, 14.88], [0.0, 3.01, 15.73], [-7.4, 4.53, 16.62], [-5.93, 4.53, 17.58], [-7.41, 3.01, 18.18], [-8.82, 0.46, 31.33], [-8.82, 3.48, 30.76], [-7.34, 2.48, 28.21], [-1.39, 1.47, 28.77], [-8.83, 0.46, 25.61], [-8.83, 3.48, 25.61], [-7.24, 2.51, 23.01], [-1.43, 1.46, 23.23], [-8.83, 1.36, 20.47], [-0.06, 4.43, 19.78], [-2.89, 2.48, 31.33], [-2.88, 5.5, 30.76], [-1.4, 4.49, 28.21], [-4.36, 3.48, 28.77], [-2.89, 2.48, 25.61], [-2.89, 5.5, 25.61], [-1.4, 4.48, 22.62], [-4.25, 3.39, 23.07], [-3.05, 1.67, 20.47], [-2.89, 4.65, 19.82], [-5.85, 4.49, 31.33], [-5.85, 1.47, 30.76], [-4.37, 0.46, 28.21], [-7.33, 5.5, 28.77], [-5.86, 4.49, 25.61], [-5.86, 1.47, 25.61], [-4.41, 0.34, 23.03], [-7.47, 5.54, 23.11], [-5.93, 4.54, 20.51], [-5.93, 1.51, 19.81]], "largest_force_eV_per_A": 0.073}, "notes_on_the_results": {"warnings": ["In the joined cell, through much of the slab of NdZn, some distances between neighbours have changed by about 0.4 Å beyond any strain, so it may no longer have the structure that is named."]}, "run_times": ["structure search with the learned potential PET-MAD and D3 (114 atoms): 196 s on 16 vCPUs (AMD EPYC).", "r²SCAN+rVV10 relaxation of a slab in our DFT code, 3 runs (30 to 114 atoms): 44 to 523 s each on 16 vCPUs (AMD EPYC, Intel Xeon).", "r²SCAN+rVV10 single point of a slab in our DFT code, 3 runs (30 to 114 atoms): 42 to 530 s each on 16 vCPUs (Intel Xeon)."]}